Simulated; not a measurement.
{"formula": "PaPuO6", "space_group": "I4/m", "property": "Bader charges", "method": {"name": "r²SCAN, with Bader's analysis of the density", "program": "our DFT code", "known_error": "In our tests on over 100 crystals, our DFT code's and VASP's mean charges of an element differed by 0.01 e in the median, and by about 0.3 e at most, in perchlorates, where our DFT code's match a calculation with all the electrons."}, "notes": ["Sites are numbered by element in the order of the structure's list, and are given only where an element's atoms differ by 0.05 e or more.", "A Bader charge is not an oxidation state: in a salt it's usually smaller, and in an alloy it also counts how the atoms share the space.", "Our own script averages the atoms' charges, and gives any maximum of the density on a bond between two like atoms of a non-metal or metalloid to those atoms.", "The values leave out spin–orbit coupling.", "The remaining notes are on the crystal's structure and ground state.", "Few compounds of Pa have been made, so a missing competing phase is likelier than usual.", "A partly filled 5f shell has several states in r²SCAN, and a calculation can end in one that is up to 0.1 eV per atom above the lowest, with another gap and another ranking of the magnetic orders.", "r²SCAN puts the filled 5f levels of plutonium too high and the empty ones too low, so the real gap may be much wider than r²SCAN's, as it was by 1.5 to 2 eV in our tests of three dioxides.", "With spin–orbit coupling a gap in r²SCAN is usually too narrow, so it needn't be nearer the real one than the gap without.", "r²SCAN can choose the wrong magnetic order, or give one to a crystal that really has none."], "caution": "The crystal's structure or ground state is in some doubt; see the notes after the results.", "structure": {"cell": {"a": 5.867, "c": 8.359}, "sites": [["Pa", "2a", 0, 0, 0], ["Pu", "2b", 0, 0, 0.5], ["O", "4e", 0, 0, 0.2345], ["O", "8h", 0.2363, 0.3129, 0]], "relaxed_in": "r²SCAN", "starting_structure": "a calculated one from the Alexandria database"}, "values": {"mean_charges_e": {"Pa": 3.04, "Pu": 2.85, "O": -0.98}, "charges_of_unlike_sites_e": {"O1": -1.07, "O2": -0.94}, "mean_basin_volumes_Å3": {"Pa": 16.8, "Pu": 13.4, "O": 17.3}}, "ground_state": {"method": "r²SCAN", "program": "our DFT code", "energy_above_hull_meV_per_atom": 129, "magnetic_order": "antiferromagnetic"}, "notes_on_the_results": {"notes": ["The basins leave out 7% of the cell, where the density is under 0.001 electrons per bohr³.", "The remaining notes are on the crystal's structure and ground state.", "The ground state's moments on plutonium are the spins alone, without the orbital moments that spin–orbit coupling brings. The real moments on plutonium, and their order, may be quite different, or they may vanish."]}, "run_times": {"this_property": ["Our DFT code, r²SCAN single point with Bader charges (16 atoms, 256 k-points, spin-polarised): 3.0 min on 16 vCPUs (Intel Xeon)."]}}